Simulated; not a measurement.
{"formula": "CuV6O15", "space_group": "P1", "property": "magnetic moments under pressure", "method": {"name": "r²SCAN+U (U = 1 eV on V), from cells of slightly less and more volume with the shape and atoms relaxed, at 0 K", "program": "dft", "known_error": "In our tests of r²SCAN on three strongly magnetic metals, the net moment's fall with pressure was within 12% of the measured one in two of them, but three times too small in YFe₂, and in 29 crystals whose d ln m/d ln V was 1 or more, another meta-GGA found no magnetic order in half, and typically differed by a factor of two in the rest."}, "notes": ["The remaining notes are on the crystal's structure and ground state.", "r²SCAN binds monovalent Cu in oxides too weakly against divalent Cu and the metal, by about 0.1 eV for each Cu atom in our test against measurement. So it makes Cu₂O unstable against CuO and Cu, though the real one is stable.", "r²SCAN+U can choose the wrong magnetic order, or give one to a crystal that really has none."], "caution": "The crystal's structure or ground state is in some doubt; see the notes after the results.", "structure": {"cell": {"a": 7.244, "b": 7.709, "c": 10.017, "alpha": 105.09, "beta": 90.52, "gamma": 103.3}, "sites": [["Cu", "1a", -0.0243, -0.0185, 0.0001], ["Cu", "1a", 0.5966, 0.9234, 0.2642], ["V", "1a", 0.1227, 0.2802, 0.5391], ["V", "1a", 0.1427, 0.3828, 0.2264], ["V", "1a", 0.235, 0.7302, 0.509], ["V", "1a", 0.3454, 0.1726, 0.7544], ["V", "1a", 0.4337, 0.5222, 0.0377], ["V", "1a", 0.4582, 0.628, 0.7273], ["V", "1a", 0.6237, 0.2895, 0.5471], ["V", "1a", 0.6483, 0.3645, 0.2226], ["V", "1a", 0.7278, 0.715, 0.4994], ["V", "1a", 0.8467, 0.1635, 0.7506], ["V", "1a", 0.9299, 0.5432, 0.0404], ["V", "1a", 0.9582, 0.6185, 0.72], ["O", "1a", 0.0621, 0.0851, 0.4314], ["O", "1a", 0.0665, 0.1607, 0.17], ["O", "1a", 0.1083, 0.2189, 0.7178], ["O", "1a", 0.1609, 0.4345, 0.4097], ["O", "1a", 0.1712, 0.487, 0.0666], ["O", "1a", 0.2048, 0.5838, 0.686], ["O", "1a", 0.2542, 0.7625, 0.3585], ["O", "1a", 0.2906, 0.9553, 0.6354], ["O", "1a", 0.3265, 0.1452, 0.9066], ["O", "1a", 0.3758, 0.3208, 0.5827], ["O", "1a", 0.4058, 0.4177, 0.198], ["O", "1a", 0.4214, 0.4724, 0.8558], ["O", "1a", 0.4685, 0.6933, 0.5502], ["O", "1a", 0.5079, 0.7446, 0.0944], ["O", "1a", 0.5185, 0.8217, 0.8367], ["O", "1a", 0.5858, 0.0888, 0.4333], ["O", "1a", 0.6155, 0.1425, 0.1815], ["O", "1a", 0.6088, 0.2199, 0.7238], ["O", "1a", 0.6591, 0.4337, 0.4056], ["O", "1a", 0.6651, 0.4535, 0.0553], ["O", "1a", 0.6888, 0.5712, 0.6705], ["O", "1a", 0.712, 0.7639, 0.3509], ["O", "1a", 0.7923, 0.9524, 0.6371], ["O", "1a", 0.8641, 0.1361, 0.9075], ["O", "1a", 0.8918, 0.3346, 0.5944], ["O", "1a", 0.9137, 0.4528, 0.2107], ["O", "1a", 0.9215, 0.4799, 0.862], ["O", "1a", 0.9798, 0.6888, 0.5429], ["O", "1a", 0.9624, 0.7658, 0.0838], ["O", "1a", 0.9973, 0.8204, 0.8319]], "relaxed_in": "r²SCAN+U (U = 1 eV on V)", "starting_structure": "a calculated one from the Materials Project"}, "values": {"log_moment_slope_with_log_volume": -0.62, "hydrostatic_bulk_modulus_GPa": 82.5}, "ground_state": {"method": "r²SCAN+U", "program": "dft", "energy_above_hull_meV_per_atom": 17, "magnetic_order": "ferrimagnetic", "kind_of_order_is_decided_in_this_method": false}, "notes_on_the_results": {"notes": ["With 2% less and more volume (steps of 0.02 in ln V), and the shape and atoms relaxed, in the same magnetic order, the pressure changes by +1.75 and −1.55 GPa, which is a bulk modulus of 82.5 GPa. Each 1% of volume changes a by 0.11%, b by 0.58% and c by 0.27%, and the angles too.", "The integral of the spin density's size, which is 0.14 μB per atom, changes by +1.19% when squeezed and by −1.29% when stretched, so d ln m/d ln V is −0.62. The net moment doesn't change.", "The remaining notes are on the crystal's structure and ground state.", "The crystal's relaxation moved far from the starting structure.", "The magnetic order is undecided, since the lowest states are too close to rank with confidence.", "The ground state's Fermi level lies less than 0.1 eV below a gap of about 0.4 eV, with 1 hole between them for every 44 atoms.", "The crystal comes out as a metal with its U, which suits insulators: a U favours moments, and an order of charges or orbitals that would open a gap can be missed."]}, "run_times": {"this_property": ["r²SCAN+U relaxation in a fixed cell, 9 runs (44 atoms, 196 k-points, spin-polarised): from 6.3 min (2 steps) to 23 min (8 steps) on 16 vCPUs, summing to 2.0 h."]}}